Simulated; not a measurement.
{"material": "amorphous Ge₃₆Te₆₄", "family": "selector and phase-change alloys", "design": {"base": "Ge", "second": "Te", "second_percent": 64, "third": null, "third_percent": 0, "fourth": null, "fourth_percent": 0}, "nominal_atomic_percent": {"Ge": 36.0, "Te": 64.0}, "method": "One cell of this glass, which learned potentials quenched from the melt and DFT then relaxed. One cell's values scatter about the glass's. The melts were cooled under a load, which was chosen to bring six trial glasses near their measured densities. So fast a quench leaves more disorder than a real glass has, and the composition may really crystallise or unmix. VASP then calculated the cells in r²SCAN+rVV10 at one k-point, without spin. A cell counts as relaxed if no force is over 0.15 eV/Å. A learned potential proposes how the ions follow a strain or a field, and directions in which it slides are pinned. That can leave one cell's modulus a fifth too high. The moduli are Voigt's averages, an upper bound. Neighbours are counted within 0.4 Å of the sum of their covalent radii but not across four-membered rings, and their means are over the atoms. The mean bond length averages each kind of bond's median. The formation energy is from the elements' crystals and molecules, whose runs had their own cutoff and k-meshes, with no correction. The electrons' responses are plain r²SCAN's. The spectrum is of independent electrons on a finer mesh, with the empty bands raised by HSE06's shift. Tauc's line is fitted where α is 100,000 to 400,000 per cm. The index is at 1550 nm, from that spectrum alone. The index leaves out the defects' absorption, below the Tauc gap or under 0.25 eV in r²SCAN. A nearly gapless cell's index can be a fifth from the others'.", "check_against_measurements": {"summary": "Against measurements on chalcogenide films and glasses, this method's mean error, and its root-mean-square error in a change, were: density 3% low and 4% (32 cases, and 1 with no value); Young's modulus 14% low and 20% (32 cases); index 7% high and 11% (18 cases); dielectric constant κ 4% high and 24% (8 cases, and 2 with no value); Tauc gap 22% low and 29% (27 cases). Over amorphous materials of all sorts, they were 1% high and 2% for 50 bond lengths, and 1% high and 13% for 53 coordination numbers. Between like materials the Tauc gap did no better than predicting no change. There were too few cases to judge dielectric constant κ. No formation energy or thermal conductivity was compared.", "properties": {"density": {"bar": "met", "least_change_taken_as_resolved": "10%"}, "Young's modulus": {"bar": "missed, with an error in a change of 20%, against a bar of 13% and 44% for predicting no change", "least_change_taken_as_resolved": "22%"}, "refractive index": {"bar": "missed, with an error in a change of 11%, against a bar of 3.5% and 22% for predicting no change", "least_change_taken_as_resolved": "13%"}, "mean bond length": {"bar": "missed, with an error in a change of 2.7% among films, against a bar of 2% and 22% for predicting no change", "least_change_taken_as_resolved": "4%"}, "mean coordination number": {"bar": "missed, with an error in a change of 13% (15% among films), against a bar of 10% and 69% for predicting no change", "least_change_taken_as_resolved": "17%"}}, "failed": {"Tauc gap, between like materials": "an error in a change of 29%, against a bar of 9% and 24% for predicting no change"}}, "atoms_in_the_cell": {"Ge": 36, "Te": 64}, "density_g_per_cm3": 5.461, "youngs_modulus_gpa": 25.909, "mean_coordination": 2.66, "mean_bond_length_angstrom": 2.657, "formation_energy_ev_per_atom": 0.051, "refractive_index": 4.579, "tauc_gap_ev": 0.484, "bulk_modulus_gpa": 19.095, "shear_modulus_gpa": 10.169, "electronic_dielectric_constant": 16.234, "hse06_gap_between_levels_at_gamma_ev": 0.686, "failures": [], "structure_from_the_learned_potential": {"cubic_cell_side_angstrom": 14.885, "positions_angstrom": {"Ge": [[7.228, 9.927, 4.254], [10.857, 14.533, 1.412], [1.626, 11.888, 7.373], [13.832, 12.417, 11.696], [13.538, 11.727, 0.785], [10.29, 0.148, 8.973], [11.551, 9.697, 4.061], [8.024, 14.229, 13.685], [12.207, 6.474, 1.922], [7.239, 2.002, 10.51], [8.613, 8.4, 1.058], [0.885, 11.372, 4.006], [13.089, 5.702, 8.162], [3.337, 4.385, 12.213], [5.335, 10.812, 0.916], [13.371, 14.613, 6.261], [6.287, 1.694, 7.036], [5.395, 3.063, 2.128], [1.936, 11.423, 13.67], [0.154, 3.4, 5.179], [12.211, 1.883, 8.929], [2.036, 10.828, 9.674], [3.24, 4.47, 1.943], [11.96, 2.789, 3.159], [8.822, 7.46, 11.839], [4.428, 4.177, 5.245], [10.221, 4.352, 14.481], [3.08, 7.72, 14.434], [5.593, 5.995, 9.101], [1.894, 7.297, 11.035], [2.155, 5.934, 7.549], [8.798, 11.881, 6.966], [4.881, 13.672, 8.109], [7.876, 8.41, 8.14], [7.235, 0.577, 0.859], [10.27, 10.831, 10.175]], "Te": [[0.568, 13.614, 0.505], [10.899, 7.252, 5.151], [10.562, 9.352, 12.34], [6.764, 3.348, 4.505], [6.382, 12.7, 12.282], [14.749, 1.438, 11.978], [14.454, 0.586, 8.453], [12.744, 3.164, 11.188], [12.316, 12.907, 2.848], [10.032, 4.926, 2.249], [12.434, 12.23, 9.498], [3.591, 9.088, 1.675], [2.52, 10.167, 5.61], [9.078, 1.22, 12.204], [7.561, 6.055, 7.204], [11.121, 9.072, 1.446], [1.496, 6.433, 5.071], [8.631, 2.326, 8.319], [7.447, 10.207, 14.459], [2.674, 2.553, 4.239], [4.347, 12.815, 14.399], [11.864, 3.737, 7.024], [3.085, 8.082, 8.694], [7.602, 7.511, 3.312], [12.144, 6.834, 10.315], [14.668, 9.785, 2.281], [4.973, 0.86, 9.776], [6.707, 14.0, 6.259], [14.218, 4.201, 2.705], [3.458, 9.221, 12.337], [12.258, 6.087, 14.102], [4.521, 5.564, 14.36], [13.458, 7.51, 6.311], [4.921, 0.491, 2.065], [0.604, 6.959, 14.778], [10.154, 12.869, 14.383], [8.364, 12.564, 9.939], [14.114, 12.01, 6.091], [0.447, 4.811, 9.126], [9.388, 11.319, 4.169], [8.802, 0.214, 2.893], [2.146, 13.27, 2.792], [10.728, 14.403, 6.363], [4.737, 11.496, 9.505], [13.997, 10.132, 13.018], [6.811, 8.539, 10.556], [2.649, 14.271, 6.895], [12.902, 14.438, 13.077], [3.53, 1.82, 13.15], [1.535, 12.955, 11.365], [9.748, 5.367, 10.607], [4.228, 6.615, 4.447], [5.641, 11.785, 3.286], [14.675, 8.985, 10.481], [10.3, 9.419, 7.945], [6.385, 4.348, 11.246], [3.975, 3.989, 7.799], [6.376, 10.118, 6.755], [7.17, 3.077, 0.194], [0.715, 4.431, 13.6], [14.168, 0.975, 4.14], [1.928, 2.506, 0.471], [12.098, 1.788, 0.63], [8.229, 6.429, 14.211]]}}, "structure_relaxed_by_dft": {"cubic_cell_side_angstrom": 14.855, "positions_angstrom": {"Ge": [[7.162, 9.957, 4.26], [10.831, 14.548, 1.382], [1.684, 11.843, 7.4], [13.743, 12.284, 11.702], [13.439, 11.634, 0.775], [10.442, 0.159, 9.066], [11.45, 9.75, 4.038], [7.958, 14.18, 13.661], [12.223, 6.472, 1.882], [7.245, 2.035, 10.491], [8.522, 8.466, 1.067], [0.953, 11.324, 3.953], [12.99, 5.73, 7.981], [3.079, 4.262, 12.265], [5.231, 10.891, 0.925], [13.461, 14.571, 6.212], [6.394, 1.755, 7.01], [5.493, 3.143, 2.208], [1.875, 11.376, 13.69], [0.157, 3.333, 5.248], [12.323, 1.954, 8.875], [1.93, 10.692, 9.688], [3.243, 4.455, 1.968], [11.911, 2.807, 3.127], [8.715, 7.523, 11.831], [4.491, 4.186, 5.263], [10.199, 4.126, 14.539], [3.03, 7.588, 14.436], [5.461, 6.057, 9.224], [1.935, 7.222, 10.967], [2.155, 6.047, 7.41], [8.745, 11.976, 6.911], [4.991, 13.668, 8.071], [7.829, 8.492, 8.168], [7.197, 0.556, 0.893], [10.19, 10.834, 10.092]], "Te": [[0.49, 13.541, 0.433], [10.688, 7.317, 5.14], [10.484, 9.395, 12.269], [6.91, 3.456, 4.565], [6.283, 12.732, 12.173], [14.795, 1.277, 12.073], [14.584, 0.695, 8.34], [13.031, 3.281, 11.125], [12.297, 12.947, 2.846], [9.996, 4.941, 2.278], [12.454, 12.079, 9.442], [3.587, 9.049, 1.659], [2.448, 10.029, 5.65], [9.053, 1.233, 12.242], [7.329, 6.142, 7.269], [11.031, 9.097, 1.404], [1.513, 6.358, 4.899], [8.747, 2.323, 8.346], [7.318, 10.247, 14.417], [2.743, 2.463, 4.367], [4.292, 12.893, 14.343], [11.931, 3.678, 6.815], [3.127, 8.16, 8.611], [7.535, 7.533, 3.303], [12.101, 6.331, 10.387], [14.607, 9.753, 2.263], [4.955, 0.942, 9.737], [6.825, 14.062, 6.139], [14.23, 4.167, 2.731], [3.519, 9.064, 12.355], [12.263, 5.925, 14.051], [4.462, 5.412, 14.38], [13.284, 7.62, 6.202], [4.93, 0.579, 2.235], [0.507, 6.889, 14.613], [10.048, 12.806, 14.449], [8.327, 12.653, 9.844], [14.182, 11.967, 6.047], [0.427, 4.89, 8.94], [9.281, 11.401, 4.055], [8.855, 0.376, 2.907], [2.185, 13.2, 2.637], [10.82, 14.438, 6.406], [4.576, 11.518, 9.496], [13.99, 10.017, 13.055], [6.732, 8.714, 10.557], [2.787, 14.148, 6.734], [12.823, 14.347, 13.027], [3.695, 1.725, 13.108], [1.44, 12.854, 11.336], [9.522, 5.321, 10.629], [4.235, 6.611, 4.354], [5.501, 11.8, 3.341], [14.647, 8.864, 10.453], [10.312, 9.321, 7.937], [6.395, 4.377, 11.264], [3.992, 4.068, 7.836], [6.318, 10.168, 6.753], [7.189, 3.064, 0.172], [0.648, 4.119, 13.82], [14.167, 1.003, 4.068], [2.25, 2.223, 0.594], [12.074, 1.839, 0.542], [8.251, 6.474, 14.22]]}}, "run_times": ["melt and quench on a learned NEP in LAMMPS, and an anneal on PET-MAD-S 1.6, 6 runs (100 atoms): 639 to 1,162 s each on 4 vCPUs (Intel Xeon).", "r²SCAN+rVV10 relaxation in VASP, 6 runs (100 atoms): 771 to 2,084 s each on 16 vCPUs (AMD EPYC, Intel Xeon).", "r²SCAN response to a field in VASP, 2 runs (100 atoms): 3,195 to 4,160 s each on 16 vCPUs (AMD EPYC).", "r²SCAN+rVV10 force constants in VASP, 2 runs (100 atoms): 522 to 621 s each on 16 vCPUs (Intel Xeon).", "r²SCAN+rVV10 elastic constants in VASP, 6 runs (100 atoms): 755 to 1,809 s each on 16 vCPUs (AMD EPYC, Intel Xeon).", "HSE06 levels in VASP, 4 runs (100 atoms): 156 to 296 s each on 16 vCPUs (AMD EPYC, Intel Xeon).", "r²SCAN optical spectrum in VASP, 4 runs (100 atoms): 463 to 842 s each on 16 vCPUs (AMD EPYC, Intel Xeon).", "r²SCAN response to a field in VASP, with no result, 2 runs: 98 to 9,083 s each on 16 vCPUs (AMD EPYC)."]}